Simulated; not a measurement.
{"formula": "Mg3HgTe4", "space_group": "P-43m", "property": "electronic permittivity and Born charges", "method": {"name": "HSE06 perturbation theory, with the ions held, on the structure from r²SCAN+rVV10", "program": "dft", "known_error": "In our tests of HSE06 on 19 crystals without moments, the electronic permittivity was typically 2% from the measured one, and at worst 35% too low."}, "notes": ["The indices and the reflectance, at normal incidence, hold well below the gap and above the vibrations, and the polarisability is by Clausius and Mossotti's relation.", "Tensors have x along a and y in the plane of a and b, and a Born tensor is that of the atom at its site's listed position, with a row for each direction of the field.", "The structure's stability wasn't tested in HSE06.", "The values leave out spin–orbit coupling.", "The remaining notes are on the crystal's structure and ground state.", "The gap in r²SCAN+rVV10 is typically 20 to 30% too narrow, by our tests.", "With spin–orbit coupling a gap in r²SCAN+rVV10 is usually too narrow, so it needn't be nearer the real one than the gap without."], "values": {"electronic_permittivity": 6.1, "refractive_index": 2.47, "principal_refractive_indices": [2.47, 2.47, 2.47], "birefringence": 0.0, "reflectance_below_the_gap": 0.179, "electronic_polarisability_Å3_per_formula_unit": 40.5, "electronic_permittivity_tensor": [[6.1, 0, 0], [0, 6.1, 0], [0, 0, 6.1]], "born_charges_e": [{"site": "Mg", "mean": 1.89, "tensor": [[1.58, 0, 0], [0, 2.05, 0], [0, 0, 2.05]]}, {"site": "Hg", "mean": 2.57}, {"site": "Te", "mean": -2.06, "tensor": [[-2.06, -0.15, -0.15], [-0.15, -2.06, -0.15], [-0.15, -0.15, -2.06]]}]}, "structure": {"cell": {"a": 6.46}, "sites": [["Mg", "3c", 0, 0.5, 0.5], ["Hg", "1a", 0, 0, 0], ["Te", "4e", 0.2538, 0.2538, 0.2538]], "relaxed_in": "r²SCAN+rVV10", "starting_structure": "a calculated one, made by putting other elements into a structure from the Materials Project or the Crystallography Open Database and relaxing it with the learned potential PET-OMat"}, "ground_state": {"method": "r²SCAN+rVV10", "program": "dft", "energy_above_hull_meV_per_atom": 10, "magnetic_order": "none"}, "run_times": {"this_property": ["HSE06 single point (8 atoms, 3×3×3 k-mesh): 19 s on 16 vCPUs (AMD EPYC).", "HSE06 DFPT permittivity and Born charges with their ground state (8 atoms, 3×3×3 k-mesh, 6×6×6 k-mesh for the field's response in a reduced basis, 2×2×2 k-mesh for the exact exchange in that response): 4.4 min on 32 vCPUs (AMD EPYC).", "Together these used 2.4 vCPU-hours."]}}